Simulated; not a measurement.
{"formula": "Na2Rh2GeSe6", "space_group": "C2/m", "property": "spin–orbit splittings at the band edges", "method": {"name": "r²SCAN with spin–orbit coupling", "program": "dft", "known_error": "In our tests on 11 semiconductors with no atom heavier than tellurium, r²SCAN's split-off energies were typically 5% under the measured ones (in Carrier and Wei, arXiv:cond-mat/0403409), while its gaps are usually too narrow, and its spin splittings have had only one test against measurement (Sakano et al., arXiv:1205.3005)."}, "notes": ["The bands, and so the gap, were made self-consistent with spin–orbit coupling, with no atom moved.", "The crystal has an inversion, which with time reversal keeps every level twofold, so no band's spins are split.", "Coordinates of k are in the reciprocal axes of the conventional cell.", "The remaining notes are on the crystal's structure and ground state.", "The gap in r²SCAN is typically 20 to 30% too narrow, by our tests."], "structure": {"cell": {"a": 6.408, "b": 11.186, "c": 7.21, "beta": 107.19}, "sites": [["Na", "4g", 0, 0.1645, 0], ["Rh", "4h", 0, 0.3325, 0.5], ["Ge", "2c", 0, 0, 0.5], ["Se", "4i", 0.2754, 0, 0.307], ["Se", "8j", 0.2349, 0.1717, 0.6933]], "relaxed_in": "r²SCAN", "starting_structure": "a calculated one from the Alexandria database"}, "values": {"r²SCAN_gap_without_the_coupling_eV": 1.42, "r²SCAN_gap_with_the_coupling_eV": 1.36, "valence_top_at": "Γ", "conduction_bottom_at": "near k = (0.18, 0.5, 0.11)", "valence_spin_splitting_meV": 0, "valence_spin_splitting_coefficient_α_eV_Å": 0, "conduction_spin_splitting_meV": 0, "conduction_spin_splitting_coefficient_α_eV_Å": 0}, "ground_state": {"method": "r²SCAN", "program": "dft", "energy_above_hull_meV_per_atom": 7, "magnetic_order": "none"}, "notes_on_the_results": {"notes": ["Without the coupling, neither edge is a threefold level that lies clear of the other bands, so no split-off energy is given."]}, "run_times": {"this_property": ["r²SCAN+SOC single point with band energies (11 atoms, 36 k-points, with a search for the band edges over many further k-points): 26 s on 16 vCPUs (Intel Xeon)."]}}